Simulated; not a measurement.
{"formula": "DyAgTe2", "space_group": "P-42_1m", "property": "Seebeck coefficient against doping and temperature", "of": {"carriers": "electrons"}, "method": {"name": "Boltzmann equation at a constant relaxation time, on r²SCAN's bands with spin–orbit coupling and without rVV10", "program": "VASP 6.6.1 and BoltzTraP2 26.3.1", "known_error": "In our only tests with gaps over 1 eV in r²SCAN, on three oxides and TiCoSb, whose gaps reach 2.2 eV, it fell short of all 14 measured coefficients, typically by a third."}, "notes": ["The bands are VASP's, with its own PAW files, since our DFT code can't give spin–orbit coupling with the PAW files that we made to hold 4f in the core. So their gap without the coupling can differ from the ground state's.", "BoltzTraP2 interpolated the bands from 176 k-points that symmetry leaves distinct, and misses further points near the edges by about 2 meV.", "Each mass is that of one parabolic band with as many electrons and the same conductivity or Seebeck coefficient. Those are of the electrons alone, and count the undoped crystal's own among them.", "The values without an axis are for grains of all orientations side by side.", "While one sign of carrier conducts, the coefficient depends on how the relaxation time changes with energy, and not on its length. The second set of values has scattering in proportion to the density of states, which in doped crystals missed measurements by more, nearly always falling short, and sometimes had the wrong sign.", "Doping only moves the Fermi level in the static crystal's bands, which is crude at 10²¹ per cm³. Phonon drag and polarons are left out, and whether the crystal can be so doped or so heated isn't calculated.", "The remaining notes are on the crystal's structure and ground state.", "Dy is calculated as trivalent, with its 4f electrons held in the core, so their moment and levels are left out. Its PAW file is pslibrary's, regenerated with an added f projector that was set by agreement with VASP.", "r²SCAN+rVV10 puts Cu's and Ag's filled d levels too high, so such a compound's gap is typically 0.6 to 1.1 eV too narrow, and can close.", "The ground state's values with spin–orbit coupling are our DFT code's without it, plus the changes that VASP finds in r²SCAN, since our DFT code can't add it with our PAW files that hold 4f electrons in the core."], "caution": "Some of these results are doubtful; see the notes after them.", "structure": {"cell": {"a": 7.088, "c": 4.623}, "sites": [["Ag", "2a", 0, 0, 0], ["Dy", "2c", 0, 0.5, 0.1953], ["Te", "4e", 0.203, 0.703, 0.7096]], "relaxed_in": "r²SCAN+rVV10", "starting_structure": "a calculated one from the Materials Project"}, "values": {"net_doping_per_cm3": [1e+18, 1e+19, 1e+20, 1e+21], "seebeck_coefficient_microvolt_per_K": {"300 K": [-455, -266, -128, -48], "600 K": [-593, -397, -220, -94], "900 K": [-629, -473, -284, -130]}, "seebeck_coefficient_with_scattering_by_density_of_states_microvolt_per_K": {"300 K": [-370, -180, -59, 1], "600 K": [-494, -300, -137, -24], "900 K": [-504, -372, -191, -49]}, "seebeck_coefficient_by_axis_microvolt_per_K": {"a": {"300 K": [-450, -260, -116, -56], "600 K": [-581, -385, -210, -105], "900 K": [-598, -470, -284, -144]}, "c": {"300 K": [-459, -270, -137, -43], "600 K": [-602, -406, -227, -87], "900 K": [-650, -475, -284, -122]}}, "conductivity_over_relaxation_time_1e18_per_ohm_m_s": {"300 K": [0.056, 0.54, 4.2, 41], "600 K": [0.045, 0.45, 4.2, 40], "900 K": [0.044, 0.42, 4.1, 38]}, "conductivity_over_relaxation_time_by_axis_1e18_per_ohm_m_s": {"a": {"300 K": [0.038, 0.36, 2.7, 23], "600 K": [0.028, 0.27, 2.5, 23], "900 K": [0.026, 0.25, 2.4, 23]}, "c": {"300 K": [0.094, 0.9, 7.3, 79], "600 K": [0.079, 0.79, 7.6, 75], "900 K": [0.078, 0.75, 7.5, 69]}}, "undoped_seebeck_coefficient_microvolt_per_K": {"600 K": 126, "900 K": 66}, "undoped_seebeck_coefficient_with_scattering_by_density_of_states_microvolt_per_K": {"600 K": 412, "900 K": 250}, "undoped_seebeck_coefficient_by_axis_microvolt_per_K": {"a": {"600 K": 390, "900 K": 275}, "c": {"600 K": -231, "900 K": -198}}, "undoped_conductivity_over_relaxation_time_1e18_per_ohm_m_s": {"600 K": 0.00024, "900 K": 0.014}, "undoped_conductivity_over_relaxation_time_by_axis_1e18_per_ohm_m_s": {"a": {"600 K": 0.00021, "900 K": 0.011}, "c": {"600 K": 0.00031, "900 K": 0.018}}, "undoped_carriers_of_each_sign_per_cm3": {"600 K": 2300000000000000.0, "900 K": 1.4e+17}, "fermi_level_above_the_conduction_band_bottom_eV": {"300 K": [-0.07, -0.01, 0.08, 0.3], "600 K": [-0.21, -0.09, 0.04, 0.28], "900 K": [-0.38, -0.2, -0.01, 0.26]}, "conductivity_mass_in_electron_masses": {"300 K": [0.5, 0.52, 0.67, 0.68], "600 K": [0.63, 0.63, 0.67, 0.7], "900 K": [0.68, 0.68, 0.69, 0.74]}, "seebeck_mass_in_electron_masses": {"300 K": [0.74, 0.77, 1.1, 1.6], "600 K": [1.1, 1.1, 1.2, 1.7], "900 K": [1.3, 1.3, 1.4, 1.7]}, "highest_power_factor_over_relaxation_time_1e10_W_per_m_K2_s": {"300 K": 9.3, "600 K": 35, "900 K": 65}, "doping_at_that_power_factor_per_cm3": {"300 K": 1e+21, "600 K": 1e+21, "900 K": 1e+21}, "seebeck_coefficient_at_that_power_factor_microvolt_per_K": {"300 K": -48, "600 K": -94, "900 K": -130}, "with_a_coefficient_of_at_least_100_microvolt_per_K": {"highest_power_factor_over_relaxation_time_1e10_W_per_m_K2_s": {"300 K": 8.5, "600 K": 34}, "doping_at_that_power_factor_per_cm3": {"300 K": 2e+20, "600 K": 8e+20}, "seebeck_coefficient_at_that_power_factor_microvolt_per_K": {"300 K": -101, "600 K": -100}}, "gap_of_these_bands_eV": 1.01}, "ground_state": {"method": "r²SCAN+rVV10", "program": "our DFT code", "energy_above_hull_meV_per_atom": 0, "magnetic_order_without_4f_moments": "none"}, "notes_on_the_results": {"notes": ["The undoped crystal's own electrons and holes change the coefficient by 10 μV/K or more up to 10¹⁸ per cm³ at 900 K, and the second set's often at heavier doping and lower temperature too. Those values hang on the gap, and on giving electrons and holes the same relaxation time. r²SCAN usually makes a gap too narrow. In our DFT code and without spin–orbit coupling, HSE06 gives these bands a gap of 1.42 eV.", "The bands have a gap of 1.01 eV, against a gap of 1.08 eV without spin–orbit coupling. The 4f electrons of Dy are held in the core. That leaves out their moments, which would scatter the carriers, and their levels, which may lie in the gap and trap them.", "Within 0.3 eV of their bottom, the conduction bands have minima at a point near k = (0, 0, 0.05) (2 valleys) and at R (2 valleys, 0.30 eV higher). Here k is in the reciprocal axes of the conventional cell. Valleys with a barrier of under 15 meV between them count as one.", "The undoped values hang on the gap, and the coefficient above all on the assumption that electrons and holes have the same relaxation time. At 600 K they hold only for a perfect crystal, since a real one's defects can outnumber so few carriers. At 300 K the gap is too wide for the sums to give them.", "The highest power factor is sought among the dopings of 10¹⁷ to 10²¹ per cm³ that give the coefficient the carriers' own sign, and leave the Fermi level within 0.5 eV of the gap. At 300, 600 and 900 K it is still rising at one of those limits. At 300 and 600 K its coefficient is under 100 μV/K in size, so the carriers' own conduction of heat would leave a poor thermoelectric.", "The remaining notes are on the crystal's structure and ground state.", "Learned potentials relaxed some other structures of this formula and put them higher, and DFT didn't calculate them, so one may still be lower."]}, "run_times": {"this_property": ["VASP, r²SCAN single point, 2 runs (8 atoms): 56 s (24 k-points, light settings) and 2.1 min (90 k-points) on 4 vCPUs (AMD EPYC).", "VASP, r²SCAN single point with band energies (8 atoms, 48 k-points, bands at 55 k-points): 4.5 min on 4 vCPUs (Intel Xeon).", "VASP, r²SCAN+SOC single point with band energies, 4 runs (8 atoms, 48 k-points): from 4.4 min (bands at 18 k-points) to 20 min (bands at 78 k-points) on 16 vCPUs (AMD EPYC), summing to 50 min.", "BoltzTraP2, band interpolation and Boltzmann transport (8 atoms, 18 bands, 176 irreducible k-points): 8 s on 4 vCPUs (AMD EPYC).", "BoltzTraP2, band interpolation and search for valleys (8 atoms, 18 bands, 176 irreducible k-points): 7 s on 4 vCPUs (AMD EPYC).", "Together these used 14 vCPU-hours."]}}